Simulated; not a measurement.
{"formula": "Na3HoCl6", "space_group": "P2_1/c", "property": "effective masses", "method": {"name": "r²SCAN+rVV10 without spin–orbit coupling or phonons, as the bare bands' conductivity masses, averaged over each edge's carriers at 300 K", "program": "Our DFT code and BoltzTraP2 26.3.1"}, "notes": ["A carrier's mass is the harmonic mean over directions.", "The distance to the next band is the least at one k-point, among the states within 0.1 eV of the edge.", "Real 4f levels, which are left out, can lie within the gap, and then take the place of a band edge.", "The remaining notes are on the crystal's structure and ground state.", "Ho is calculated as trivalent, with its 4f electrons held in the core, so their moment and levels are left out. Its PAW file is pslibrary's, regenerated with an added f projector that was set by agreement with VASP.", "The gap in r²SCAN+rVV10 is usually too narrow, but the 4f levels that are left out, above all Pr's and Tb's, can really lie inside a wide gap, and make the real one narrower still."], "caution": "Some of these results are doubtful; see the notes after them.", "structure": {"cell": {"a": 6.688, "b": 7.215, "c": 11.913, "beta": 122.94}, "sites": [["Na", "2a", 0, 0, 0], ["Na", "4e", 0.2079, 0.0884, 0.7422], ["Ho", "2d", 0.5, 0, 0.5], ["Cl", "4e", 0.1129, 0.1799, 0.4316], ["Cl", "4e", 0.2529, 0.8074, 0.921], ["Cl", "4e", 0.4052, 0.0614, 0.2583]], "relaxed_in": "r²SCAN+rVV10", "starting_structure": "a measured one from the Crystallography Open Database"}, "values": {"electron_mass_mₑ": 6.6, "electron_masses_by_direction_mₑ": {"at 17° from [10−1]": 4.2, "at 19° from [101]": 8.4, "along b": 11}, "electron_density_of_states_mass_mₑ": 12, "effective_density_of_conduction_states_at_300_K_per_cm3": 1e+21, "conduction_bottom_at": "Γ", "distance_to_the_next_conduction_band_eV": 0.0, "hole_mass_mₑ": 3.8, "hole_masses_by_direction_mₑ": {"at 5° from the normal to the ab plane": 1.8, "at 5° from a": 7.8, "along b": 10}, "hole_density_of_states_mass_mₑ": 4.5, "effective_density_of_valence_states_at_300_K_per_cm3": 2.4e+20, "valence_top_at": "Γ", "distance_to_the_next_valence_band_eV": 0.0}, "ground_state": {"method": "r²SCAN+rVV10", "program": "our DFT code", "energy_above_hull_meV_per_atom": 4, "magnetic_order_without_4f_moments": "none"}, "notes_on_the_results": {"notes": ["The remaining notes are on the crystal's structure and ground state.", "Its volume ends 5% smaller than in the measured structure from which it began, which is beyond the usual error."], "on_the_method": {"known_error": "We have no test on bands as narrow as its electrons' and holes', whose masses depend strongly on the functional, and whose real carriers often hop as small polarons."}}, "run_times": {"this_property": ["Our DFT code, r²SCAN+rVV10 single point with band energies, 5 runs (20 atoms, 24 k-points): from 12 s (bands at 39 k-points) to 34 s (bands at 320 k-points) on 16 vCPUs (AMD EPYC), summing to 2.3 min.", "BoltzTraP2, band interpolation and Boltzmann transport (20 atoms, 19 bands, 407 irreducible k-points): 7 s on 4 vCPUs (AMD EPYC).", "Together these used 37 vCPU-minutes."]}}